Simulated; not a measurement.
{"formula": "La2OS2", "space_group": "Ibam", "property": "electric field gradients and quadrupole couplings", "method": {"name": "r²SCAN", "program": "dft", "known_error": "In our tests on 74 crystals, 83 quadrupole couplings of various elements lay typically 10% from the measured ones, and within 25% four times in five, though small ones can be far off."}, "notes": ["The gradients are for atoms at rest. Vzz is the tensor's principal value of largest size. A coupling is the size of eQVzz/h, for the isotope's tabulated quadrupole moment Q (Stone, IAEA, INDC(NDS)-0833, 2021).", "The remaining notes are on the crystal's structure and ground state.", "The gap in r²SCAN is typically 20 to 30% too narrow, by our tests."], "caution": "Some of these results are doubtful; see the notes after them.", "values": {"sites": {"La": {"Vzz_1e21_V_per_m2": -17.0, "asymmetry": 0.95, "Vzz_axis": "at 39° to its shortest bond (to O)", "isotope": "139La", "quadrupole_coupling_size_MHz": 84.8, "highest_NQR_line_MHz": 16.4}, "O": {"Vzz_1e21_V_per_m2": 0.2, "asymmetry": 0.03, "isotope": "17O", "quadrupole_coupling_size_MHz": 0.125, "highest_NQR_line_MHz": 0.037}, "S": {"Vzz_1e21_V_per_m2": 1.82, "asymmetry": 0.93, "isotope": "33S", "quadrupole_coupling_size_MHz": 3.06, "highest_NQR_line_MHz": 1.73}}}, "structure": {"cell": {"a": 6.516, "b": 11.687, "c": 5.938}, "sites": [["La", "8j", 0.2111, 0.1077, 0], ["O", "4a", 0, 0, 0.25], ["S", "8j", 0.1636, 0.3551, 0]], "relaxed_in": "r²SCAN", "starting_structure": "a calculated one from the Alexandria database"}, "ground_state": {"method": "r²SCAN", "program": "dft", "energy_above_hull_meV_per_atom": 26, "magnetic_order": "none"}, "notes_on_the_results": {"notes": ["Where the asymmetry is near 1, Vzz's sign and axis say little.", "The remaining notes are on the crystal's structure and ground state.", "The crystal lies 26 meV per atom above another structure of this formula, one from the Materials Project in space group P2_1/c."]}, "run_times": {"this_property": ["r²SCAN single point with electric field gradients (10 atoms, 200 k-points): 16 s on 4 vCPUs (Intel Xeon)."]}}